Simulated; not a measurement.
{"title": "On CoCl₂(10-14), one Co atom takes 2 Br in exchange for the surface's halide", "sort": "ligand exchange", "process": "A model of a step in thermal atomic layer etching. Materials and reagents are varied systematically, so this pair needn't be a known or workable etch.", "surface": "CoCl₂(10-14). The reacting atom is one of the top Co atoms, chosen for its low coordination. It starts with 5 Cl as neighbours, of which no Cl is terminal.", "notation": "Each energy is that of its equation's right side less the left, so it's negative where energy is released. What isn't in square brackets is a gas.", "series": [{"series": "On chlorides, heavier halides and chlorinated surfaces, a metal atom takes 2 Br in exchange for the surface's halide", "what_changes": "the surface", "here": "CoCl₂(10-14)"}, {"series": "On the (10-14) face of a dichloride of the CdCl₂ type, a metal atom takes 2 Br in exchange for the surface's halide", "what_changes": "the compound", "here": "CoCl₂"}, {"series": "On CoCl₂(10-14), one Co atom takes 2 of an anionic ligand in exchange for the surface's halide", "what_changes": "the ligand", "here": "Br"}, {"series": "On CoCl₂(10-14), one Co atom takes one Br after another", "what_changes": "their number", "here": 2}, {"series": "On chlorides, heavier halides and chlorinated surfaces, a metal atom takes as many Br as its valence", "what_changes": "the surface", "here": "CoCl₂(10-14)"}], "method": {"slab": "The slab was cut from the crystal, at r²SCAN+rVV10's lattice, as a stoichiometric and nonpolar one whose ending the learned potential PET-MAD chose. Both its sides were relaxed in r²SCAN+rVV10 before its lowest atoms were held. Its ions start in high spin, all parallel. The searches for lower electronic states keep that order, and no Hubbard U is used. For this record DFT relaxed all but the 18 held atoms of the slab's 72 (Co₂₄Cl₄₈), in a periodic cell of 12.70 by 12.70 Å at 67° (1.49 nm²) that is 27.5 Å high.", "dft": "Plane-wave PAW DFT in our DFT code, with a cutoff of 570 eV (around which the plane waves fade out), the Γ point alone, Gaussian smearing of 0.02 eV and a dipole correction. Each gas is one molecule in a box, at the same cutoff. Structures were converged on r²SCAN+rVV10's own forces, to 0.03 eV/Å unless a doubt says otherwise, by our optimiser, in which a learned potential only chooses the next point. Each energy is then a single point with a search for lower electronic states, magnetic ones included. The values in HSE06-D3(BJ), rev-vdW-DF2, RPBE and ωB97M-V are such single points on r²SCAN+rVV10's structures, and not those methods' own minima or saddles. RPBE has no dispersion term, so can put a state that dispersion binds, as it does a large adsorbed molecule, far too high.", "search": "Each changed surface was searched with the potential PET-MAD-S 1.6, learned from r²SCAN without spin, with D3(BJ) added, in 144 to 480 relaxations from random starts, short hot dynamics, ligands placed anew and hops of anions. That potential was shown Mg in place of Co, and Zn for the reacting atom. The lowest forms were then annealed and ranked again by a second learned potential, for further starts. Only forms in which every ligand is whole and bonded to the reacting atom, and no other metal atom has moved by over 1.6 Å, were counted. Those counts include a deeper search, from new starts and with more moves of anions, for the surface with 2 Br on its Co atom and 2 Cl fewer and the surface without its Co atom and 2 Cl. The vacancy was also searched without the limit on moves, which gained 0.1 eV at most. Molecules' shapes and spins were searched with the learned potential OrbMol-v2. DFT relaxed the lowest one or few of each, and its own lowest is given. A lower form may exist.", "crystal": "The bulk crystal is CoCl₂ in the space group R-3m, relaxed in r²SCAN+rVV10, with a 7×7×7 mesh of k-points. It starts as a ferromagnet, and its largest moment in μB ends at 2.7 in HSE06-D3(BJ), 2.5 in RPBE, 2.5 in rev-vdW-DF2, 2.6 in r²SCAN+rVV10 and 2.7 in ωB97M-V."}, "known_errors": ["This sort missed our check against the temperatures at which chlorosilanes and TiCl₄ begin to etch fluoride powders, which tests only an order. Over 17 cases, the energy of an atom's whole removal from one flat face in r²SCAN+rVV10 put 28 of 38 like pairs (74%) in the measured order, where the mark was 75% and chance gives 50%. Those cases rest on seven slabs, and no other ligand or sort of surface was tested.", "A search with twice the effort and another seed led DFT to a form of one of the changed surfaces over 0.1 eV lower in 11 of 46 repeated cases (by up to 1.33 eV). Those repeats were made without any deeper search. On halides, slabs with 1.5 to 2.1 times the atoms changed 12 cases' energies by 0.076 eV on average (2.1% of their mean size), and by at most 0.22. VASP, on the same structures and where it found the same total moments, changed 26 cases' energies by 0.035 eV on average (1.3% of their mean size), and by at most 0.18. A finer k-mesh changed 24 cases' energies by 0.007 eV on average (0.2% of their mean size), and by at most 0.08.", "With two or more ligands on the atom, one search alone can miss a far lower form. ", "Molecules and crystals passed our check of the changes between like cases, against measured or tabulated enthalpies, which include the vibrations that these energies lack. r²SCAN+rVV10's mean errors, with their shares of the enthalpies' mean size, were 0.17 eV (5%) for 19 sublimations of halides, 0.10 eV (9%) for 13 gaseous dimers and adducts, 0.31 eV (33%) for 9 gas reactions that each exchange two to four F for Cl (half of it from InF₃ alone) and 0.33 eV (35%) for 4 reactions that form gaseous acetylacetonates. In the first two groups its values mostly lie above the enthalpies. On r²SCAN+rVV10's structures the four shares were 4, 8, 50 and 52% in HSE06-D3(BJ); 11, 10, 39 and 46% in rev-vdW-DF2; 43, 42, 41 and 53% in RPBE; 4, 5, 35 and 24% in ωB97M-V.", "Energies are electronic ones, extrapolated to no smearing, with no zero-point, thermal or entropy terms and no spin–orbit coupling. They hold for this slab and coverage, and the slab's size wasn't varied for this case.", "These are differences between minima. No barrier was calculated, nor any decomposition of the ligands, and each gas is the one written molecule, though some would condense or form larger ones."], "values": [{"quantity": "energy to take up the last ligand from its acid", "definition": "[the surface with 1 Br on its Co atom and 1 Cl fewer] + HBr → [the surface with 2 Br on its Co atom and 2 Cl fewer] + HCl", "eV": {"r²SCAN+rVV10": -0.12, "HSE06-D3(BJ)": -0.17, "rev-vdW-DF2": -0.15, "RPBE": -0.09, "ωB97M-V": -0.12}, "agreement": "The 4 methods with dispersion agree on the sign, and span 0.05 eV, or 42% of r²SCAN+rVV10's value. RPBE, without dispersion, has the same sign as r²SCAN+rVV10."}, {"quantity": "energy for the atom to leave with its ligands", "definition": "[the surface with 2 Br on its Co atom and 2 Cl fewer] → [the surface without its Co atom and 2 Cl] + CoBr₂", "eV": {"r²SCAN+rVV10": 2.83, "HSE06-D3(BJ)": 3.06, "rev-vdW-DF2": 2.15, "RPBE": 0.74, "ωB97M-V": 3.07}, "agreement": "The 4 methods with dispersion agree on the sign, and span 0.92 eV, or 33% of r²SCAN+rVV10's value. RPBE, without dispersion, has the same sign as r²SCAN+rVV10."}, {"quantity": "energy for the atom to leave as its plain halide", "definition": "[the starting surface] → [the surface without its Co atom and 2 Cl] + CoCl₂", "eV": {"r²SCAN+rVV10": 2.85, "HSE06-D3(BJ)": 3.03, "rev-vdW-DF2": 2.12, "RPBE": 0.88, "ωB97M-V": 3.11}, "agreement": "The 4 methods with dispersion agree on the sign, and span 0.99 eV, or 35% of r²SCAN+rVV10's value. RPBE, without dispersion, has the same sign as r²SCAN+rVV10."}, {"quantity": "energy of the whole removal from this site", "definition": "[the starting surface] + 2 HBr → [the surface without its Co atom and 2 Cl] + CoBr₂ + 2 HCl", "eV": {"r²SCAN+rVV10": 2.58, "HSE06-D3(BJ)": 2.73, "rev-vdW-DF2": 1.85, "RPBE": 0.59, "ωB97M-V": 2.85}, "agreement": "The 4 methods with dispersion agree on the sign, and span 1.00 eV, or 39% of r²SCAN+rVV10's value. RPBE, without dispersion, has the same sign as r²SCAN+rVV10."}, {"quantity": "energy of the whole removal from the bulk crystal", "definition": "[one Co atom's share of the bulk crystal] + 2 HBr → CoBr₂ + 2 HCl", "eV": {"r²SCAN+rVV10": 2.03, "HSE06-D3(BJ)": 2.06, "rev-vdW-DF2": 1.62, "RPBE": 0.48, "ωB97M-V": 2.12}, "agreement": "The 4 methods with dispersion agree on the sign, and span 0.50 eV, or 25% of r²SCAN+rVV10's value. RPBE, without dispersion, has the same sign as r²SCAN+rVV10."}], "notes": ["HSE06-D3(BJ)'s values are less sure, since the program warned of the starting surface, the surface with 1 Br on its Co atom and 1 Cl fewer, the surface with 2 Br on its Co atom and 2 Cl fewer and the surface without its Co atom and 2 Cl (dispersion reference change).", "D3's coefficients for Co switch near these structures, by a step of about 0.05 eV for each such atom, so HSE06-D3(BJ)'s values, and any that build on them, are less sure."], "states": {"about": "All of these are r²SCAN+rVV10's, unless a key names another method. An atom's number is its place in the cell, and a bonded neighbour is any atom within about 1.3 times the sum of the covalent radii. Atoms' moments are Hirshfeld's. A slab's gap and edges are those of the whole thin slab at its k-points, surface states and underside included, so they aren't the material's own. Where a molecule has no bound empty level, its LUMO is a state of its box. The dipole is the whole cell's, and is positive where its positive end is on top. Numbers differ from state to state. Positions are those of the reacting atom, its ligands and their bonded neighbours, or of the atoms around a vacancy, with the vacuum along +z.", "each": [{"state": "the starting surface", "formula": "Co₂₄Cl₄₈", "bonded_neighbours_Å": {"Co15": "Cl63 2.32, Cl62 2.32, Cl44 2.35, Cl60 2.49, Cl45 2.49"}, "bonds_that_tie_it_to_the_surface_Å": {"Co15": [2.32, 2.32, 2.35, 2.49, 2.49]}, "bader_charges_e": {"Co15": 1.21}, "moments_muB": {"cell": 72.0, "Co15": 2.64, "sizes on the other Co": "2.62 to 2.64"}, "gap_eV": {"r²SCAN+rVV10": 1.56, "HSE06-D3(BJ)": 3.9}, "band_edges_from_the_vacuum_eV": {"r²SCAN+rVV10": {"highest_filled": -6.66, "lowest_empty": -5.1}, "HSE06-D3(BJ)": {"highest_filled": -7.62, "lowest_empty": -3.72}}, "dipole_e_Å": 0.01, "positions_Å": "Co15 14.56 9.95 13.64; Cl44 14.70 9.74 11.30; Cl45 14.06 7.51 13.74; Cl60 17.00 9.46 13.74; Cl62 15.25 12.11 14.14; Cl63 12.31 10.15 14.15"}, {"state": "the surface with 1 Br on its Co atom and 1 Cl fewer", "formula": "Co₂₄BrCl₄₇", "other_starts_relaxed_by_dft_lie_higher_by_eV": [0.0, 0.01], "bonded_neighbours_Å": {"Co15": "Cl62 2.32, Cl44 2.35, Cl60 2.46, Cl45 2.52, Br72 2.45"}, "bonds_that_tie_it_to_the_surface_Å": {"Co15": [2.32, 2.35, 2.46, 2.52]}, "ligands'_bonds_to_metal_atoms_Å": ["Br: Br72–Co15 2.45, Br72–Co17 2.45"], "rise_from_its_starting_place_Å": 0.01, "bader_charges_e": {"Co15": 1.18, "Br72": -0.52}, "moments_muB": {"cell": 72.0, "Co15": 2.63, "Br72": 0.2, "sizes on the other Co": "2.62 to 2.64"}, "gap_eV": {"r²SCAN+rVV10": 1.54, "HSE06-D3(BJ)": 3.79}, "dipole_e_Å": 0.01}, {"state": "the surface with 2 Br on its Co atom and 2 Cl fewer", "formula": "Co₂₄Br₂Cl₄₆", "other_starts_relaxed_by_dft_lie_higher_by_eV": [0.0, 0.0, 0.0], "bonded_neighbours_Å": {"Co15": "Cl61 2.31, Cl44 2.35, Cl45 2.52, Br72 2.45, Br71 2.60"}, "bonds_that_tie_it_to_the_surface_Å": {"Co15": [2.31, 2.35, 2.52]}, "ligands'_bonds_to_metal_atoms_Å": ["Br: Br71–Co10 2.61, Br71–Co15 2.60, Br71–Co24 2.58", "Br: Br72–Co10 2.45, Br72–Co15 2.45"], "rise_from_its_starting_place_Å": 0.03, "bader_charges_e": {"Co15": 1.15, "Br71": -0.54, "Br72": -0.52, "sum over the ligands": -1.06}, "moments_muB": {"cell": 72.0, "Co15": 2.62, "Br71": 0.2, "Br72": 0.2, "sizes on the other Co": "2.62 to 2.64"}, "gap_eV": {"r²SCAN+rVV10": 1.52, "HSE06-D3(BJ)": 3.72}, "band_edges_from_the_vacuum_eV": {"r²SCAN+rVV10": {"highest_filled": -6.62, "lowest_empty": -5.1}, "HSE06-D3(BJ)": {"highest_filled": -7.46, "lowest_empty": -3.74}}, "dipole_e_Å": 0.01, "positions_Å": "Co10 17.55 11.93 13.68; Co15 14.53 9.94 13.67; Co24 17.11 9.30 11.34; Cl44 14.70 9.72 11.34; Cl45 14.03 7.47 13.74; Cl61 12.28 10.11 14.17; Br71 17.05 9.38 13.93; Br72 15.18 12.23 14.23"}, {"state": "HBr", "formula": "HBr", "bonded_neighbours_Å": {"H1": "Br2 1.42"}, "bader_charges_e": {"H1": 0.13, "Br2": -0.13}}, {"state": "HCl", "formula": "HCl", "bonded_neighbours_Å": {"H1": "Cl2 1.28"}, "bader_charges_e": {"H1": 0.29, "Cl2": -0.29}}, {"state": "the surface without its Co atom and 2 Cl", "formula": "Co₂₃Cl₄₆", "other_starts_relaxed_by_dft_lie_higher_by_eV": [0.93], "bonded_neighbours_Å": {"Cl43": "Co7 2.34, Co23 2.34", "Cl59": "Co10 2.22, Co23 2.44", "Cl60": "Co16 2.22, Co7 2.44", "Co23": "Cl43 2.34, Cl53 2.43, Cl59 2.44, Cl56 2.50, Cl50 2.50, Cl48 2.52", "Co7": "Cl43 2.34, Cl53 2.43, Cl60 2.44, Cl45 2.50, Cl32 2.51, Cl30 2.52", "Co10": "Cl59 2.22, Cl58 2.27, Cl57 2.29, Cl56 2.29", "Co16": "Cl60 2.22, Cl61 2.27, Cl47 2.29, Cl45 2.29"}, "moments_muB": {"cell": 69.0, "sizes on the other Co": "2.60 to 2.64"}, "gap_eV": {"r²SCAN+rVV10": 1.39, "HSE06-D3(BJ)": 3.7}, "dipole_e_Å": 0.09, "positions_Å": "Co7 14.15 7.48 11.44; Co10 18.08 11.65 13.58; Co16 11.62 7.37 13.58; Co23 16.99 9.37 11.44; Cl43 14.69 9.75 11.33; Cl59 17.01 9.72 13.85; Cl60 13.81 7.60 13.85"}, {"state": "CoBr₂", "formula": "CoBr₂", "bonded_neighbours_Å": {"Co1": "Br3 2.20, Br2 2.20"}, "bader_charges_e": {"Co1": 0.94, "Br2": -0.47, "Br3": -0.47}, "moments_muB": {"molecule": 3.0, "Co1": 2.56, "Br2": 0.22, "Br3": 0.22}, "homo_lumo_gap_eV": {"r²SCAN+rVV10": 1.88, "HSE06-D3(BJ)": 4.05}, "positions_Å": "Co1 8.00 8.03 8.02; Br2 9.59 9.17 7.03; Br3 6.41 6.90 9.03"}, {"state": "CoCl₂", "formula": "CoCl₂", "bonded_neighbours_Å": {"Co1": "Cl2 2.06, Cl3 2.06"}, "bader_charges_e": {"Co1": 1.06, "Cl3": -0.53}, "moments_muB": {"molecule": 3.0, "Co1": 2.58, "Cl2": 0.21, "Cl3": 0.21}}]}, "run_times": ["r²SCAN+rVV10 relaxation in our DFT code, with the learned potential PET-MAD choosing the steps, 12 runs (69 to 72 atoms): 333 to 1,168 s each on 16 vCPUs (AMD EPYC, Intel Xeon).", "r²SCAN+rVV10 single point in our DFT code, with a search for lower electronic states, 12 runs (69 to 72 atoms): 234 to 1,488 s each on 16 vCPUs (AMD EPYC, Intel Xeon).", "search for low forms with the learned potential PET-MAD and D3(BJ), 7 runs (69 to 72 atoms): 336 to 1,533 s each on 16 vCPUs (AMD EPYC, Intel Xeon).", "search for low forms with the learned potential PET-MAD and D3(BJ) (72 atoms): 906 s on 32 vCPUs (Intel Xeon).", "rev-vdW-DF2 single point in our DFT code, with a search for lower electronic states, 5 runs (69 to 72 atoms): 100 to 224 s each on 16 vCPUs (AMD EPYC, Intel Xeon).", "RPBE single point in our DFT code, with a search for lower electronic states, 5 runs (69 to 72 atoms): 73 to 259 s each on 16 vCPUs (AMD EPYC).", "HSE06-D3(BJ) single point in our DFT code, with a search for lower electronic states, 2 runs (69 to 72 atoms): 38 to 58 s each on one H100.", "ωB97M-V single point in our DFT code, with a search for lower electronic states, 3 runs (69 to 72 atoms): 124 to 126 s each on one H200.", "anneals by molecular dynamics, and relaxations with a learned potential, and not DFT, 4 runs (69 to 72 atoms): 95 to 117 s each on one shared H100.", "HSE06-D3(BJ) single point in our DFT code, with a search for lower electronic states, 2 runs (72 atoms): 2,455 to 3,675 s each on 16 vCPUs (Intel Xeon).", "ωB97M-V single point in our DFT code, with a search for lower electronic states, 2 runs (72 atoms): 7,254 to 11,623 s each on 16 vCPUs (Intel Xeon).", "search for a molecule's low forms with the learned potential OrbMol-v2, 4 runs (2 to 3 atoms): 9 to 16 s each on 8 vCPUs (AMD EPYC, Intel Xeon).", "r²SCAN+rVV10 relaxation of a molecule in our DFT code, with the learned potential OrbMol-v2 choosing the steps, 4 runs (2 to 3 atoms): 13 to 90 s each on 16 vCPUs (AMD EPYC).", "r²SCAN+rVV10 single point of a molecule in our DFT code, with a search for lower electronic states, 3 runs (2 to 3 atoms): 36 to 79 s each on 8 vCPUs (AMD EPYC).", "rev-vdW-DF2 single point of a molecule in our DFT code, with a search for lower electronic states, 3 runs (2 to 3 atoms): 19 to 40 s each on 8 vCPUs (AMD EPYC).", "RPBE single point of a molecule in our DFT code, with a search for lower electronic states, 3 runs (2 to 3 atoms): 9 to 25 s each on 8 vCPUs (AMD EPYC).", "HSE06-D3(BJ) single point of a molecule in our DFT code, with a search for lower electronic states, 2 runs (2 atoms): 17 to 21 s each on 8 vCPUs (AMD EPYC).", "ωB97M-V single point of a molecule in our DFT code, with a search for lower electronic states, 2 runs (2 atoms): 59 to 60 s each on 8 vCPUs (AMD EPYC).", "r²SCAN+rVV10 single point of a molecule in our DFT code, with a search for lower electronic states (3 atoms): 57 s on 16 vCPUs (AMD EPYC).", "rev-vdW-DF2 single point of a molecule in our DFT code, with a search for lower electronic states (3 atoms): 21 s on 16 vCPUs (AMD EPYC).", "RPBE single point of a molecule in our DFT code, with a search for lower electronic states (3 atoms): 17 s on 16 vCPUs (AMD EPYC).", "HSE06-D3(BJ) single point of a molecule in our DFT code, with a search for lower electronic states, 2 runs (3 atoms): 17 to 25 s each on one H200.", "ωB97M-V single point of a molecule in our DFT code, with a search for lower electronic states, 2 runs (3 atoms): 26 to 27 s each on one H200.", "HSE06-D3(BJ) single point in our DFT code, with a search for lower electronic states (69 atoms): 52 s on one H200.", "r²SCAN+rVV10 single point of the bulk crystal in our DFT code, with a search for lower electronic states (3 atoms): 8 s on 16 vCPUs (AMD EPYC).", "rev-vdW-DF2 single point of the bulk crystal in our DFT code, with a search for lower electronic states (3 atoms): 6 s on 16 vCPUs (AMD EPYC).", "RPBE single point of the bulk crystal in our DFT code, with a search for lower electronic states (3 atoms): 6 s on 16 vCPUs (AMD EPYC).", "HSE06-D3(BJ) single point of the bulk crystal in our DFT code, with a search for lower electronic states (3 atoms): 100 s on 16 vCPUs (AMD EPYC).", "ωB97M-V single point of the bulk crystal in our DFT code, with a search for lower electronic states (3 atoms): 30 s on one H200."]}